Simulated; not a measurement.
{"formula": "Ti10Sb6P", "space_group": "P-31m", "property": "optical response and colour of a metal", "method": {"name": "r²SCAN", "program": "dft", "known_error": "In our tests on 21 metals, its reflectance near 633 nm missed the measured one by 4 percentage points in the median, but by 19 to 28 in copper, TiN and AuAl₂, and in an earlier test by 38 in VN."}, "notes": ["The spectrum is that of independent particles, without local fields or spin–orbit coupling. The free electrons' damping isn't calculated, but taken as 0.1 eV. The transitions between bands are smeared by 0.1 eV, and their lifetimes, which would smooth peaks and dips, are left out.", "A reflectance is a flat surface's at normal incidence, and the colour is that of its mirror reflection in daylight. They and ε are means over polarisations. The film is free-standing and has that mean ε, and the sunlight is AM1.5G. The sphere is far smaller than the wavelength, and a value for a range is a mean over photon energy.", "The lowest plasmon is taken as the first energy at which ε₁ rises through zero with an ε₂ under 2, or under 5 if that zero is sharp. The strongest peak of energy loss can lie far higher. Over 8 eV ε₁ often grazes zero, so the plasmon can be many eV wide, and another zero could have counted. Its energy hasn't been tested against measurement."], "values": {"unscreened_plasma_energy_of_free_electrons_eV": 2.0, "polarisation_of_plasmon_and_onset": "none, as they are those of the mean ε", "lowest_plasmon_eV": 18.09, "interband_onset_eV": null, "reflectance_percent": {"450 nm": 40, "550 nm": 46, "633 nm": 49, "650 nm": 50}, "permittivity_at_633_nm": {"ε1": 0.65, "ε2": 16}, "interband_ε2": {"0.5 eV": 66, "0.75 eV": 47, "1 eV": 46, "1.25 eV": 32, "1.5 eV": 22, "2 eV": 15, "3 eV": 12, "5 eV": 12}, "colour_CIELAB": {"L*": 74, "a*": 1, "b*": 6, "C*": 6}, "sunlight_absorbed_by_an_opaque_piece_percent": 46, "daylight_through_a_10_nm_film_percent": 31, "width_of_hyperbolic_range_eV": 0.0, "absorption_of_a_small_sphere_in_water_um2_per_um3": {"400 to 700 nm": 16, "700 to 1350 nm": 5.5}, "mean_interband_ε2_from_800_to_2500_nm": 41}, "structure": {"cell": {"a": 8.062, "c": 5.465}, "sites": [["Ti", "2c", "1/3", "2/3", 0], ["Ti", "2d", "1/3", "2/3", 0.5], ["Ti", "6k", 0.2496, 0, 0.2573], ["Sb", "6k", 0.392, 0, 0.7476], ["P", "1a", 0, 0, 0]], "relaxed_in": "r²SCAN", "starting_structure": "a guess, made by putting other elements into another crystal's structure, and relaxing or resizing it with learned potentials"}, "ground_state": {"method": "r²SCAN", "program": "dft", "energy_above_hull_meV_per_atom": 0, "magnetic_order": "none"}, "notes_on_the_results": {"notes": ["The free electrons' plasma energy is 2.00 eV (2.0 across c and 2.1 along c). The mean ε₁ first rises through zero at 0.14 eV, but with an ε₂ of 263 that is too damped to count as a plasmon. The lowest zero that is sharp, or has little loss, is the plasmon at 18.09 eV.", "Up to 8 eV, the mean ε₂ of the transitions between bands has a local peak of 14 at 4.6 eV. It is already over 1 at 0.3 eV, the lowest energy that is looked at, so no onset is given. A clear window, in which it stays under 1 just above the plasmon, is looked for only where the plasmon lies under 5 eV.", "At 633 nm, by axis, ε is −0.42 + 15i across c and 2.8 + 18i along c.", "The absorption of a small sphere of it in water has no strong, clear peak between 0.5 and 5 eV, but rises to 43 μm² per μm³ by 5 eV. The sphere's plasmon needs ε₁ near −3.5 and a small ε₂.", "From 5.54 eV to 5.86 eV, ε₁ is negative for one polarisation and positive for another, and that is the widest of several such stretches. But to count as hyperbolic it has to be larger in size than ε₂ in both, and no such range is 0.05 eV wide. Within that stretch it comes nearest at 5.80 eV, where ε is −0.74 + 11i across c and 0.70 + 11i along c."]}, "run_times": {"this_property": ["r²SCAN single point with independent-particle optics (17 atoms, 288 k-points, 249 bands, k·p interpolation between the k-points): 89 s on 16 vCPUs (AMD EPYC)."]}}